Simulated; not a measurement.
{"formula": "KI", "space_group": "Fm-3m", "property": "the elastic constants, and the bulk, shear and Young's moduli", "method": {"name": "small strains, starting from the crystal as relaxed in PBE", "program": "our DFT code", "run_in": "PBE", "as_run": ["Our DFT code strained the relaxed crystal, in PBE."], "in_general": "The cell is strained slightly along each independent direction, its atoms are relaxed, and the elastic constants are read from the stresses, in the ground state's own method and magnetic order. The moduli are Hill's means for a dense polycrystal at 0 K. They say how a perfect crystal gives at first, and nothing of when it yields or breaks. Our DFT code, VASP or ABINIT gives the forces and stresses, and our own scripts fit the constants to them. Outside our DFT code they also relax the atoms, and they correct VASP's stress for its cutoff."}, "notes": ["Our DFT code strained the relaxed crystal, in PBE."], "values": {"bulk_modulus_in_GPa": 11, "shear_modulus_in_GPa": 6, "Young's_modulus_in_GPa": 14}, "structure": {"cell": {"a": 7.182}, "sites": [["K", "4a", 0, 0, 0], ["I", "4b", 0.5, 0.5, 0.5]], "relaxed_in": "PBE", "starting_structure": "a measured one from the Crystallography Open Database"}, "notes_on_the_results": {"notes": ["Elastic constants in GPa (atoms relaxed under strains of about 1%): C₁₁ = 24.2, C₁₂ = 3.8, C₄₄ = 3.8.", "A polycrystal, by Hill's mean: bulk modulus 10.6 GPa, shear modulus 5.7 GPa, Young's modulus 14.4 GPa, Poisson's ratio 0.27."]}, "run_times": {"this_calculation": ["Our DFT code, PBE relaxation in a fixed cell for the elastic constants, 2 runs (2 atoms, 6×6×6 k-mesh, 1 step): 4 s each on 4 vCPUs (Intel Xeon)."]}}